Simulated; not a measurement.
{"formula": "Ag4Au4In", "space_group": "I4/mmm", "property": "relaxed structure and formation energy", "method": {"name": "r²SCAN", "program": "dft", "known_error": "On alloys and other crystals with few anions or none in our tests, it missed measured formation enthalpies by 0.05 eV per atom and volumes by 1.5% on average. Its competing phases and elements may have used any of our builds. Put on one zero, their energies agreed within 0.13 meV per atom in nine of ten, but about one magnetic run in fifty ended in another state."}, "notes": ["A learned potential took the relaxation's first steps, and DFT finished it. No distortion of lower symmetry was looked for, except any that an order of spins or orbitals brings, so the crystal may be unstable against one.", "The values with spin–orbit coupling rest on a further run, with no atom moved. All the others leave it out.", "The hull is built from a list of measured and predicted phases of these elements, in the same method. Most of those were relaxed by a learned potential and then loosely by DFT, which in a few left the potential's cell as it was.", "In our tests the cohesive energies of 22 transition metals missed by 0.4 eV per atom on average, and a compound carries its elements' errors in proportion.", "The states at the Fermi level are averaged over about 0.1 eV.", "The formation energy is relative to fcc Ag, fcc Au and tetragonal In.", "Our list of phases has no other structure of this formula, so none was compared."], "values": {"formation_energy_eV_per_atom": -0.099, "energy_above_hull_meV_per_atom": 20, "cohesive_energy_eV_per_atom": 3.16, "band_gap_eV": 0.0, "states_at_fermi_level_per_eV_per_atom": 0.28, "unenhanced_sommerfeld_coefficient_mJ_per_K2_per_mol_of_atoms": 0.65, "density_g_per_cm3": 13.81, "volume_Å3_per_atom": 17.83, "magnetic_order": "none", "formation_energy_with_spin_orbit_eV_per_atom": -0.097, "band_gap_with_spin_orbit_eV": 0.0, "states_at_fermi_level_with_spin_orbit_per_eV_per_atom": 0.29, "dimensions_of_bonding": 3, "is_polar": false, "nearest_neighbours_Å": {"Ag–Ag": 2.9, "Au–Au": 2.9, "Au–In": 2.94}, "neighbours": {"Ag": "5 Ag at 2.90 Å, 6 Au at 2.94 Å and 1 In at 2.97 Å [cuboctahedron]", "Au": "4 Au (2 at 2.90 and 2 at 2.97 Å), 6 Ag at 2.94 Å and 2 In at 2.94 Å [cuboctahedron]", "In": "8 Au at 2.94 Å and 4 Ag at 2.97 Å [cuboctahedron]"}, "lowest_mixture_of_other_formulas": [{"formula": "Ag4Au3", "space_group": "Immm", "share_of_atoms": 0.778, "formation_energy_eV_per_atom": -0.074, "structure_is_from": "Alexandria"}, {"formula": "AuIn", "space_group": "Cmcm", "share_of_atoms": 0.222, "formation_energy_eV_per_atom": -0.28, "structure_is_from": "our own calculations"}], "energy_above_that_mixture_meV_per_atom": 20}, "structure": {"cell": {"a": 8.843, "c": 4.104}, "sites": [["Ag", "8i", 0.3363, 0, 0], ["Au", "8h", 0.3319, 0.3319, 0], ["In", "2a", 0, 0, 0]], "relaxed_in": "r²SCAN", "before_relaxation": {"source": "a calculated one from the Alexandria database", "space_group": "I4/mmm", "cell": {"a": 8.925, "c": 4.153}, "sites": [["Ag", "8i", 0.3358, 0, 0], ["Au", "8h", 0.3322, 0.3322, 0], ["In", "2a", 0, 0, 0]]}}, "notes_on_the_results": {"notes": ["The relaxed crystal is itself among the listed phases, one from Alexandria.", "No lower state came from starting with parallel spins."]}, "run_times": {"relaxation_and_ground_state": ["The learned potential PET-MAD, first guess at the structure, which DFT may not use (9 atoms): 18 s on 4 vCPUs (AMD EPYC).", "r²SCAN single point, 5 runs (9 atoms): from 8 s (192 k-points, light settings) to 17 s (648 k-points) on 4 vCPUs (AMD EPYC), summing to 58 s.", "r²SCAN relaxation, 2 runs (9 atoms): 8 s (320 k-points, 5 steps) and 13 s (648 k-points, 6 steps) on 16 vCPUs (AMD EPYC).", "r²SCAN single point with band energies (9 atoms, 320 k-points, bands at 145 k-points): 10 s on 16 vCPUs (AMD EPYC).", "r²SCAN single point with density of states (9 atoms, 192 k-points, 1,536-point k-mesh for the density of states): 22 s on 4 vCPUs (AMD EPYC).", "r²SCAN+SOC single point with density of states (9 atoms, 192 k-points, 1,536-point k-mesh for the density of states): 23 s on 16 vCPUs (AMD EPYC).", "Together these used 21 vCPU-minutes."]}}